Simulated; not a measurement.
{"film": "Rh", "face": "Rh(211)", "precursor": "Rh(C2H4)2(acac)", "co_reactants": ["Al(CH3)3"], "abbreviations": {"Hacac": "acetylacetone (enol), C5H8O2", "acac": "acetylacetonate, C5H7O2"}, "about": "A calculated cycle of thermal atomic layer deposition (ALD), in growth on one face of the film itself, so it says nothing of nucleation on another material. Its values are calculated, and use a measurement only where they say so. The precursor and the process may never have been tried, and volatility wasn't calculated. * marks an adsorbed species, (g) a gas and (s) a solid. Formulas show which atoms are joined, and no multiple bonds.", "caveat": "In rev-vdW-DF2's tests of this slab with Cl, CO and an adatom, a finer k-mesh than the energies' moved an energy of adsorption by up to 0.02 eV (1.3%), a wider cell (where the site was the same) by 0.006 eV (0.4%), and more held layers by 0.03 eV (1.7%), where the percentages are of those energies' mean size. The clean slab has no moment in rev-vdW-DF2, but r²SCAN+rVV10 has a magnetic state that is 2 meV an atom lower, which isn't used.", "series": ["Thermal ALD on Rh(211) with Al(CH3)3, in which the metal's precursor changes", "Thermal ALD on Rh(211) from Rh(C2H4)2(acac), in which the co-reactant changes", "Thermal ALD from Rh(C2H4)2(acac) and Al(CH3)3, in which the film or its face changes"], "conditions": "Rh(C2H4)2(acac) at 10 Pa for 2 s, then Al(CH3)3 at 100 Pa for 10 s, each followed by 5 s in vacuum. Single Al(CH3)3 units are in equilibrium with larger molecules, which are taken to land as such units with no barrier.", "method": {"slab": "The slab was cut from the crystal at rev-vdW-DF2's lattice (a = 3.811 Å), and is 8.4 Å thick, with its lowest 50% of atoms held. It has (111) terraces three atoms wide, between (100) steps.", "dft": "Plane-wave PAW DFT in our DFT code. Each adsorbed fragment and each step was calculated alone on a slab about 11 to 14 Å wide. Learned potentials proposed poses and paths, and rev-vdW-DF2 gave the structures and the adsorbates' harmonic vibrations. r²SCAN+rVV10, optB88-vdW and RPBE are single points on those. optB88-vdW is close kin to rev-vdW-DF2, so their agreement shows little. RPBE has no dispersion, and can leave a molecule unbound on those structures, which acts as a false barrier to its landing, so its kinetics means little for bulky precursors.", "network": "The steps were listed by rule: the loss of each ligand, the scissions of small fragments, chosen transfers of H and of ligands, and the ways to volatile products. A step outside that list may be faster. A metal complex or silane that any of our cycles doses is taken only in the pose in which it lands, even where a step makes it on the face. Some have a form that is lower by 0.2 to about 2 eV, so such a step can be far too slow. A larger ligand breaks down only by the one or two routes that a rough search with the learned potential PET-MAD found easiest, and takes H in one order. That choice matters: for one Ru precursor, adding other cycles' carbon fragments cut the growth 7 to 600 times, and the precursor's own deposition thousands of times. The co-reactant by itself runs on all this cycle's steps, which depend on the precursor's ligands, so its own deposit, and whether growth counts as self-limited, can differ greatly between cycles on one face.", "rates": "Harmonic transition-state theory, on the adsorbates' own modes less a saddle's lowest, with those under 50 cm⁻¹ raised to that, and ideal gases with their full entropy. There's no tunnelling, and equivalent paths count once. Diffusion and a molecule's landing in its adsorbed state are assumed to have no barrier. An atom joins or leaves a solid, with no barrier, as a bare adatom. On a flat face a lone one usually lies well above the solid, so the last ligand may leave more easily at a real step or island. A metal atom can also do so with one of the face's O, as at a kink, and in a further run with one halogen. Either can give etching, which may or may not be real. Where DFT's layers of a compound film's own elements, or of Al or Zn, gather into islands, atoms also pass straight between those and the solids, which can speed etching as well as growth, though a step's values are a lone adatom's. Other atoms first have to leave theirs.", "simulation": "Our own mean-field rate equations, with 15 sites a nm² and nothing fitted to measurements, ran from the clean face for up to 100 cycles. Residues can go on building up for thousands, so even a growth that isn't marked as still changing may later fall, or stop. By-products never return, one with a metal, Si or B but no C or H leaves no faster than its vapour pressure in that functional allows (where it isn't also a reactant, and the calculated solids and 100 Pa of O2 can make it up; RPBE's is often many powers of ten above the others', and can give false etching), and the face keeps its structure. In a cycle, residues stay on top and block the face, and a solid that their chemical potentials favour is only noted. The precursor was also run by itself, on the steps that all its cycles on this face share, and once more with its metal's carbides, nitrides, oxides and phosphides free to grow and one atomic layer of the film within reach. Any carbon of its own can also become graphite, with no barrier, in a third such run, and in no other. In those three its own O, and its N except on a nitride, are crowded as its other fragments are. No other solid has a surface of its own, so the model can miss the growth of an oxide that ends a real window. The cycles ended sooner only where they repeated exactly, or were very slow to integrate. Any others are marked as still changing if their deposit varied by over 5% plus 0.005 atoms a nm² in the last 30, unless they swing. A swing's mean can depend on the time steps. Bare foreign adatoms that are under 1e-20 a site name no solid, unless the face also holds islands of them, or bare carbon chains.", "crowding": "A fragment's binding weakens as in DFT's layers of it, or of one with the same two or more atoms other than H, and steeply beyond the densest, which a small cell can make too sharp for a large ligand. Any other, and NH3, is raised by the layer's spreading pressure times its van der Waals footprint, and if it's volatile by at most its binding. Any attraction in DFT's layers is left out, unless single atoms gather into islands. A gas with a calculated vapour pressure counts as volatile above 1e-4 Pa, a sharp switch that can itself start or stop the growth. Only this cycle's own layers lend their curves, so another cycle on this face may crowd the same fragment differently. A molecule that may lie on top of the layer takes almost no room, so one that evaporates slowly can pile up past a layer. A metal complex's saddle is raised as its reactants are, and any other by the mean of its two sides. There are no hydrogen bonds between unlike species, so NH3 and H2O are hindered too much. In 5678 of our rev-vdW-DF2 calculations of a fragment or a saddle in a layer of another, made after this rule was chosen, the mean rise was 0.52 eV, and 0.80 eV by this rule, whose mean error was 0.50 eV (77% of the rises' mean size). 40% of those layers were of O, CO, Cl or F, and 75% on pure metals. A full layer can jam, since a step's products need their whole size in it, which can give a false lack of growth. Growth can be very sensitive to those sizes: making one residue 7% smaller cut one cycle's a hundredfold, and giving fragments that differ only in H their own sizes, in place of one, moved some onsets by over 200 K, in several functionals alike. The model also assumes that H crowds only H, that bare metal atoms crowd only each other, that a co-reactant's own O, N, halogen, Si, B, Al or Zn species crowd only each other (but for O beside a halide or oxide precursor), and that all the rest crowd each other. In DFT's layers those groups do crowd each other. The assumption stands in for a real layer's defects and for reactions on top of it, so the groups' amounts can add up to more than a real face holds. One further run has a single group. Where a layer was calculated in two cells, and its lone fragment binds more strongly in the wider one than in the narrower, that gain is left out, as is any smaller repulsion."}, "checks_against_measurements": ["This model missed our pass mark against published processes (70% of each outcome right, and temperatures within 50 K, better than guessing their median and 75% in order). So did an earlier version, whose cases guided its changes. It ran at its own doses, on flat faces, and is fitted to no case, but wasn't built blind to any. Growth counted, self-limited or not, at any temperature that the paper tried, unless one foreign solid stayed favoured. The figures are rev-vdW-DF2's. Its new cases are too few for a pass. Of 6 processes that grew the metal, it grew it in 3, but all of those are just old cases with one more dose. In 6 that grew an oxide or a nitride, it grew no metal, but nothing else either. For 7 precursors, its temperatures of decomposition were a mean 219 K from the published ones (42% of the absolute temperature; +162 K with its sign), or 120 K (23%; +40 K) if their carbon can become graphite, against 85 K for guessing their median. Many of the published ones are only upper bounds, and one is disputed. On the old cases, which are no test of the changes, it grew the metal in 19 of the 24 that did (RPBE in 4, and rev-vdW-DF2 in 2 if every adsorbate crowds every other), and wrongly in 3 of the 11 that didn't. It was off by 78 K (16%; +58 K) in 18 lowest reported temperatures of growth, against 47 K for guessing, and by 267 K (50%; +255 K) in 8 of decomposition, or 126 K (24%; +37 K) with graphite, against 86 K. Temperatures outside 50 to 650 °C count as those ends, and without graphite 9 of the 15 precursors didn't decompose below 650 °C. Most of the processes that grew the metal burn the ligands of Ru, Rh or Ir, and none confirms the model's growth from a chloride, or of a silicide or an aluminide.", "Against the tabulated enthalpies of 26 whole reactions of 12 precursors (halides, carbonyls and RuO₄), for each molecule of precursor, the mean absolute error was 1.57 eV (47% of the mean size) in rev-vdW-DF2, 1.59 (47%) in r²SCAN+rVV10, 1.94 (57%) in optB88-vdW and 1.76 (52%) in RPBE. Every one was too far uphill in every method, so the methods' spread doesn't show this error. VASP repeated three of them in all but RPBE, and was a further 0.05 to 0.36 eV uphill (2% to 13% of the error). In rev-vdW-DF2, 93 differences between them of over 0.3 eV (5.1 on average) were 15% off, and 95% had the right sign. So rev-vdW-DF2 missed our pass mark (0.5 eV and 15%). For 3 that burn two precursors' ligands, the mean absolute error was 5.53 eV (8.9% of the mean size) in rev-vdW-DF2, 4.46 (7.1%) in r²SCAN+rVV10, 5.67 (9.1%) in optB88-vdW and 4.88 (7.8%) in RPBE. So rev-vdW-DF2 missed our pass mark (the same).", "Against 15 barriers of small molecules on Ru, Rh, Ir and NiAl, derived from measurements (three are those of functionals that match molecular beams, one of them RPBE), the mean absolute error was 0.41 eV (46% of the mean size) in rev-vdW-DF2, 0.50 (55%) in r²SCAN+rVV10, 0.35 (39%) in optB88-vdW and 0.16 (18%) in RPBE. On average rev-vdW-DF2 put the 7 from the gas 0.56 eV (77%) too low, the 5 splittings on the surface 0.29 eV (31%) too low and the 3 recombinations 0.28 eV (22%) too high. In rev-vdW-DF2, 29 differences between them of over 0.2 eV (0.87 on average) were 58% off, and 86% had the right sign. So rev-vdW-DF2 missed our pass mark (0.2 eV and 25%, with differences under 50% off and 85% right in sign). RPBE met it. Trends between faces are barely tested. No measured case had a halogen, a precursor or a large ligand, or was on Mo or a silicide.", "Against 9 binding energies of H, O and small molecules on Ru, Rh and Ir, derived from measurements, the mean absolute error was 0.33 eV (29% of the mean size) in rev-vdW-DF2, 0.49 (43%) in r²SCAN+rVV10, 0.33 (29%) in optB88-vdW and 0.29 (25%) in RPBE. In rev-vdW-DF2, all of them were too strong. RPBE's error is mostly that of NH₃ and two alkanes, which it binds too weakly or not at all. In rev-vdW-DF2, 7 differences between them of over 0.2 eV (0.61 on average) were 25% off, and 100% had the right sign. So rev-vdW-DF2 missed our pass mark (0.2 eV and 25%, with differences under 50% off and 85% right in sign). Trends between faces are barely tested. No measured case had a halogen, a precursor or a large ligand, or was on Mo or a compound."], "this_network": {"fragments": 64, "steps": {"with a saddle": 89, "with no saddle on their lowest proposed path": 2, "with an estimated top": 2}, "layers": 14}, "how_steps_are_given": "Each functional's list is the reaction energy and the barrier (electronic, in eV), and log10 of the rate constant per second at 200, 300 and 400 °C. All are for the bare face, and count from reactants that lie apart, so crowding changes them. A rate is the constant times each reactant's coverage, and a landing's is for one site at its dose's pressure. The bonds and the prefactor are rev-vdW-DF2's, and the prefactor goes with the electronic barrier at 300 °C. The lists of fastest steps rank only scissions, chosen transfers and desorption, and not additions or most other reverse steps, which may be faster.", "cycle": {"simulation": "rev-vdW-DF2's at 400 °C", "outcome": "no growth of Rh, with solid C favoured", "route": "A closed route for one unit of film, which doesn't run at any useful rate. It's pieced together from the commonest steps in any of that simulation's cycles, with a preference for taking up a co-reactant and for ordinary by-products. On balance this route takes up no Al(CH3)3.", "net": {"reaction": "Rh(C2H4)2(acac)(g) → Rh(s) + 2 C2H4(g) + 3/2 C2H2(g) + 2 CO(g) + 2 H2(g)", "electronic energy, and free energy at 200, 300 and 400 °C with each gas at 1 bar, in eV": {"rev-vdW-DF2": [6.88, 1.45, 0.49, -0.47], "r²SCAN+rVV10": [7.59, 2.17, 1.2, 0.24], "optB88-vdW": [6.7, 1.27, 0.31, -0.65], "RPBE": [5.82, 0.39, -0.57, -1.53]}, "agreement": "The functionals disagree on the sign at 300 °C, where they differ by up to 1.77 eV, or 275% of its mean size.", "by_other_methods": {"about": "Enthalpy at 298 K, partly from measurement. The gases and the solid's free atoms are in each method, in Gaussians, with rev-vdW-DF2's vibrations. The atoms condense by their elements' measured enthalpies of sublimation (CRC Handbook, 2000), and a compound forms from its elements in rev-vdW-DF2. It has no spin–orbit coupling, whose lowering of a heavy atom would put deposition further downhill. No rate or simulation uses it. Against the tabulated enthalpies of 12 reductions of gaseous halides and oxides by H₂, the mean absolute error was 0.46 eV (20% of the mean size) in ωB97M-V, 0.55 (23%) in ωB97M(2) and 0.35 (15%) in CCSD(T). So ωB97M-V missed our pass mark (0.5 eV and 15%). On the 26 reactions by which the slabs' methods were checked, the mean absolute error was 0.72 eV (21% of the mean size) in ωB97M-V, 0.85 (25%) in ωB97M(2) and 0.32 (9.4%) in CCSD(T). On the 3 that burn ligands, the mean absolute error was 1.68 eV (2.7% of the mean size) in ωB97M-V, 1.68 (2.7%) in ωB97M(2) and 0.32 (2.1%) in CCSD(T) (on the 1 that gave a value). No scored case had Rh or Ir.", "enthalpy_at_25_°C_eV": {"CCSD(T)": 4.93, "ωB97M-V": 4.9, "ωB97M(2)": 5.31}}}, "doses": [{"dose": "Rh(C2H4)2(acac)", "sum": "Rh(C2H4)2(acac)(g) + 3/2 C2* → Rh(s) + 2 C2H4(g) + 2 CO(g) + 2 H2(g) + 3 CHC*", "steps": [{"step": "Rh(C2H4)2(acac)(g) → Rh(C2H4)2(acac)*", "rev-vdW-DF2": [-2.76, 0.0, 3.7, 3.7, 3.6], "r²SCAN+rVV10": [-3.37, 0.0, 3.7, 3.7, 3.6], "optB88-vdW": [-2.76, 0.0, 3.7, 3.7, 3.6], "RPBE": [-0.04, 0.0, -2.3, -2.4, -2.4]}, {"step": "Rh(C2H4)2(acac)* → Rh(C2H4)(acac)* + C2H4*", "note": "Its top is the highest of several saddles.", "rev-vdW-DF2": [-1.49, 10.5, 11.1, 11.5], "r²SCAN+rVV10": [-1.57, 0.37, 10.2, 10.8, 11.3], "optB88-vdW": [-1.4, 0.3, 10.8, 11.4, 11.7], "RPBE": [-1.4, 0.38, 10.0, 10.7, 11.1], "bonds_at_the_saddle": "Rh–C 3.06 Å", "log10_prefactor": 14.0}, {"step": "Rh(C2H4)(acac)* → Rh(C2H4)* + acac*", "rev-vdW-DF2": [-0.33, 0.31, 10.0, 10.5, 10.9], "r²SCAN+rVV10": [-0.29, 0.33, 9.8, 10.4, 10.8], "optB88-vdW": [0.32, 9.9, 10.5, 10.9], "RPBE": [-0.77, 0.16, 11.5, 11.8, 12.1], "bonds_at_the_saddle": "Rh–O 2.97 Å", "log10_prefactor": 13.3}, {"step": "acac* → CH3C(O)CHC(CH2)O* + H*", "rev-vdW-DF2": [-0.22, 0.56, 7.7, 8.5, 9.0], "r²SCAN+rVV10": [-0.31, 0.52, 8.1, 8.8, 9.3], "optB88-vdW": [-0.15, 0.68, 6.4, 7.4, 8.2], "RPBE": [0.04, 0.82, 4.9, 6.2, 7.1], "bonds_at_the_saddle": "C–H 1.45 Å", "log10_prefactor": 13.4}, {"step": "CH3C(O)CHC(CH2)O* → CH2C(O)CHC(CH2)O* + H*", "rev-vdW-DF2": [-0.23, 0.53, 8.3, 9.0, 9.6], "r²SCAN+rVV10": [-0.37, 0.48, 8.8, 9.4, 9.9], "optB88-vdW": [-0.19, 0.59, 7.7, 8.5, 9.2], "RPBE": [0.18, 0.84, 5.0, 6.4, 7.3], "bonds_at_the_saddle": "C–H 1.42 Å", "log10_prefactor": 13.7}, {"step": "CH2C(O)CHC(CH2)O* → CH2C(O)CHC(CH)O* + H*", "rev-vdW-DF2": [-0.08, 0.58, 8.1, 9.0, 9.6], "r²SCAN+rVV10": [-0.18, 0.55, 8.4, 9.3, 9.8], "optB88-vdW": [0.03, 0.69, 6.9, 8.0, 8.8], "RPBE": [0.11, 0.78, 6.0, 7.3, 8.1], "bonds_at_the_saddle": "C–H 1.61 Å", "log10_prefactor": 14.1}, {"step": "CH2C(O)CHC(CH)O* → CH2C(O)CHC(C)O* + H*", "rev-vdW-DF2": [-0.25, 0.59, 8.3, 9.2, 9.8], "r²SCAN+rVV10": [-0.29, 0.62, 8.0, 9.0, 9.6], "optB88-vdW": [-0.18, 0.69, 7.2, 8.3, 9.1], "RPBE": [-0.32, 0.57, 8.6, 9.4, 10.0], "bonds_at_the_saddle": "C–H 1.46 Å", "log10_prefactor": 14.4}, {"step": "CH2C(O)CHC(C)O* → CHC(O)CHC(C)O* + H*", "rev-vdW-DF2": [0.17, 0.86, 5.3, 6.6, 7.6], "r²SCAN+rVV10": [0.09, 0.85, 5.4, 6.7, 7.7], "optB88-vdW": [0.29, 0.99, 4.0, 5.6, 6.7], "RPBE": [0.39, 1.09, 2.9, 4.7, 6.0], "bonds_at_the_saddle": "C–H 1.61 Å", "log10_prefactor": 14.2}, {"step": "CHC(O)CHC(C)O* → CC(O)CHC(C)O* + H*", "rev-vdW-DF2": [-0.59, 0.54, 9.0, 9.8, 10.4], "r²SCAN+rVV10": [-0.66, 0.52, 9.1, 9.9, 10.4], "optB88-vdW": [-0.49, 0.62, 8.1, 9.0, 9.7], "RPBE": [-0.63, 0.51, 9.3, 10.0, 10.6], "bonds_at_the_saddle": "C–H 1.53 Å", "log10_prefactor": 14.5}, {"step": "CC(O)CHC(C)O* → CHC(C)O* + CCO*", "rev-vdW-DF2": [0.15, 1.38, 0.2, 2.7, 4.5], "r²SCAN+rVV10": [0.2, 1.6, -2.2, 0.8, 2.8], "optB88-vdW": [0.11, 1.29, 1.1, 3.5, 5.1], "RPBE": [-0.28, 1.0, 4.3, 6.1, 7.3], "bonds_at_the_saddle": "C–C 1.95 Å", "log10_prefactor": 14.8}, {"step": "CHC(C)O* → CCO* + CH*", "rev-vdW-DF2": [-0.44, 0.91, 4.3, 5.9, 7.1], "r²SCAN+rVV10": [-0.55, 0.96, 3.8, 5.5, 6.7], "optB88-vdW": [-0.31, 1.03, 3.0, 4.9, 6.2], "RPBE": [-0.28, 1.11, 2.2, 4.2, 5.6], "bonds_at_the_saddle": "C–C 1.88 Å", "log10_prefactor": 13.9}, {"step": "Rh(C2H4)* → Rh* + C2H4*", "rev-vdW-DF2": [-0.04, 0.5, 7.5, 8.4, 9.0], "r²SCAN+rVV10": [-0.1, 0.49, 7.6, 8.5, 9.0], "optB88-vdW": [-0.01, 0.52, 7.3, 8.2, 8.8], "RPBE": [0.11, 0.75, 4.9, 6.2, 7.1], "bonds_at_the_saddle": "Rh–C 3.67 Å", "log10_prefactor": 12.8}, {"step": "C2H4* → C2H4(g)", "times": "2", "rev-vdW-DF2": [1.63, 1.63, -0.6, 2.3, 4.4], "r²SCAN+rVV10": [1.88, 1.88, -3.2, 0.2, 2.5], "optB88-vdW": [1.56, 1.56, 0.1, 2.9, 4.8], "RPBE": [0.93, 0.93, 6.9, 8.5, 9.6], "log10_prefactor": 16.6}, {"step": "CCO* → CO* + C*", "times": "2", "rev-vdW-DF2": [-0.96, 0.45, 8.7, 9.5, 10.1], "r²SCAN+rVV10": [-1.08, 0.47, 8.5, 9.4, 10.0], "optB88-vdW": [-0.93, 0.45, 8.7, 9.5, 10.1], "RPBE": [-1.0, 0.44, 8.8, 9.6, 10.2], "bonds_at_the_saddle": "C–C 1.90 Å", "log10_prefactor": 13.5}, {"step": "CO* → CO(g)", "times": "2", "rev-vdW-DF2": [2.17, 2.17, -6.7, -2.8, -0.1], "r²SCAN+rVV10": [2.37, 2.37, -8.8, -4.5, -1.6], "optB88-vdW": [2.11, 2.11, -6.1, -2.3, 0.3], "RPBE": [1.76, 1.76, -2.3, 0.9, 3.0], "log10_prefactor": 16.3}, {"step": "CH* → C* + H*", "rev-vdW-DF2": [-0.16, 0.72, 6.8, 7.9, 8.7], "r²SCAN+rVV10": [-0.24, 0.72, 6.8, 7.9, 8.7], "optB88-vdW": [-0.09, 0.81, 5.8, 7.1, 8.0], "RPBE": [-0.11, 0.77, 6.2, 7.5, 8.3], "bonds_at_the_saddle": "C–H 1.37 Å", "log10_prefactor": 14.2}, {"step": "2 C* → C2*", "times": "3/2", "rev-vdW-DF2": [0.57, 2.02, -8.1, -4.4, -1.8], "r²SCAN+rVV10": [0.72, 2.25, -10.6, -6.4, -3.5], "optB88-vdW": [0.42, 1.91, -7.0, -3.4, -1.0], "RPBE": [0.5, 1.9, -6.9, -3.4, -0.9], "bonds_at_the_saddle": "C–C 1.93 Å", "log10_prefactor": 13.3}, {"step": "C2* + H* → CHC*", "times": "3", "rev-vdW-DF2": [-0.39, 0.66, 6.0, 7.2, 8.1], "r²SCAN+rVV10": [-0.32, 0.73, 5.3, 6.6, 7.6], "optB88-vdW": [-0.44, 0.67, 5.9, 7.2, 8.0], "RPBE": [-0.48, 0.65, 6.1, 7.3, 8.2], "bonds_at_the_saddle": "C–H 1.56 Å", "log10_prefactor": 13.1}, {"step": "2 H* → H2*, with no saddle by assumption", "times": "2", "note": "Many starts of H2* fell apart as they relaxed on the learned potential PET-MAD, so the simulation lets it split and rejoin with no saddle, beside any path that has one. DFT didn't test that.", "reaction_energy_eV": {"rev-vdW-DF2": 0.54, "r²SCAN+rVV10": 0.6, "optB88-vdW": 0.52, "RPBE": 0.48}}, {"step": "H2* → H2(g)", "times": "2", "rev-vdW-DF2": [0.59, 0.59, 8.3, 9.3, 10.0], "r²SCAN+rVV10": [0.75, 0.75, 6.5, 7.8, 8.7], "optB88-vdW": [0.52, 0.52, 9.0, 9.8, 10.4], "RPBE": [0.38, 0.38, 10.5, 11.1, 11.5], "log10_prefactor": 14.4}, {"step": "Rh* → Rh(s)", "reaction_energy_eV": {"rev-vdW-DF2": -0.4, "r²SCAN+rVV10": -0.39, "optB88-vdW": -0.38}}]}, {"dose": "Al(CH3)3", "sum": "3 CHC* → 3/2 C2H2(g) + 3/2 C2*", "steps": [{"step": "CHC* → C2* + H*", "times": "3/2", "rev-vdW-DF2": [0.39, 1.05, 3.4, 5.1, 6.4], "r²SCAN+rVV10": [0.32, 1.05, 3.4, 5.2, 6.4], "optB88-vdW": [0.44, 1.11, 2.7, 4.6, 5.9], "RPBE": [0.48, 1.13, 2.5, 4.5, 5.8], "bonds_at_the_saddle": "C–H 1.56 Å", "log10_prefactor": 14.4}, {"step": "CHC* + H* → C2H2*", "times": "3/2", "rev-vdW-DF2": [0.43, 0.64, 6.3, 7.5, 8.3], "r²SCAN+rVV10": [0.5, 0.68, 5.8, 7.1, 8.0], "optB88-vdW": [0.37, 0.65, 6.1, 7.3, 8.2], "RPBE": [0.44, 0.64, 6.2, 7.4, 8.3], "bonds_at_the_saddle": "C–H 1.55 Å", "log10_prefactor": 13.1}, {"step": "C2H2* → C2H2(g)", "times": "3/2", "rev-vdW-DF2": [3.15, 3.15, -16.0, -10.2, -6.2], "r²SCAN+rVV10": [3.5, 3.5, -19.7, -13.3, -8.8], "optB88-vdW": [2.98, 2.98, -14.2, -8.7, -4.9], "RPBE": [2.25, 2.25, -6.4, -2.3, 0.5], "log10_prefactor": 17.5}]}]}, "competing_reactions": {"fastest_steps_of_each_reactant_and_ligand": {"Rh(C2H4)2(acac)*": [{"step": "Rh(C2H4)2(acac)* → Rh(C2H4)(acac)* + C2H4*", "values": "as above"}, {"step": "Rh(C2H4)2(acac)* → Rh(C2H4)2* + acac*", "rev-vdW-DF2": [-1.41, 0.44, 9.8, 10.7, 11.2], "r²SCAN+rVV10": [-1.46, 0.53, 8.9, 9.9, 10.6], "optB88-vdW": [-1.34, 0.37, 10.5, 11.3, 11.8], "RPBE": [-1.57, 0.17, 12.6, 13.0, 13.1], "bonds_at_the_saddle": "Rh–O 2.71 Å", "log10_prefactor": 14.5}, {"step": "Rh(C2H4)2(acac)* → Rh(CH3C(O)CHC(CH2)O)(C2H4)2* + H*", "rev-vdW-DF2": [-1.35, 9.8, 10.3, 10.6], "r²SCAN+rVV10": [-1.52, 0.31, 10.2, 10.6, 10.8], "optB88-vdW": [-1.19, 0.42, 9.0, 9.6, 10.0], "RPBE": [-0.92, 0.48, 8.4, 9.1, 9.6], "bonds_at_the_saddle": "C–H 1.45 Å", "log10_prefactor": 13.3}, {"step": "Rh(C2H4)2(acac)* → Rh(C2H4)2(acac)(g)", "rev-vdW-DF2": [2.76, 2.76, -10.0, -4.9, -1.3], "r²SCAN+rVV10": [3.37, 3.37, -16.5, -10.2, -5.9], "optB88-vdW": [2.76, 2.76, -10.0, -4.9, -1.3], "RPBE": [0.04, 0.04, 13.0, 13.1, 13.1], "log10_prefactor": 19.4}], "Al(CH3)3*": [{"step": "Al(CH3)3* → Al(CH3)2* + CH3*", "note": "Its lowest proposed path had no saddle. Any further barrier is the height of a pose on that path over the lowest one. In DFT further bonds parted beyond its top.", "rev-vdW-DF2": [-0.95, 0.0, 13.0, 13.1, 13.1], "r²SCAN+rVV10": [-0.97, 0.0, 13.0, 13.1, 13.1], "optB88-vdW": [-0.85, 0.0, 13.0, 13.1, 13.1], "RPBE": [-1.03, 0.0, 13.0, 13.1, 13.1], "log10_prefactor": 13.1}, {"step": "Al(CH3)3* → Al(CH3)* + 2 CH3*, with no saddle by assumption", "note": "Many starts of Al(CH3)3* fell apart as they relaxed on the learned potential PET-MAD, so the simulation lets it split and rejoin with no saddle, beside any path that has one. DFT didn't test that.", "reaction_energy_eV": {"rev-vdW-DF2": -1.59, "r²SCAN+rVV10": -1.59, "optB88-vdW": -1.52, "RPBE": -1.84}}, {"step": "Al(CH3)3* → Al(CH3)3(g)", "rev-vdW-DF2": [2.34, 2.34, -5.9, -1.7, 1.3], "r²SCAN+rVV10": [2.84, 2.84, -11.2, -6.0, -2.4], "optB88-vdW": [2.24, 2.24, -4.8, -0.8, 2.1], "RPBE": [0.77, 0.77, 10.9, 12.2, 13.1], "log10_prefactor": 18.9}], "C2H4*": [{"step": "C2H4* → CH2CH* + H*", "rev-vdW-DF2": [0.0, 0.44, 9.3, 9.9, 10.3], "r²SCAN+rVV10": [-0.04, 0.44, 9.2, 9.8, 10.3], "optB88-vdW": [0.01, 0.47, 8.9, 9.6, 10.1], "RPBE": [0.04, 0.48, 8.8, 9.5, 10.0], "bonds_at_the_saddle": "C–H 1.66 Å", "log10_prefactor": 13.7}, {"step": "C2H4* → 2 CH2*", "rev-vdW-DF2": [0.31, 1.12, 1.7, 3.7, 5.1], "r²SCAN+rVV10": [0.3, 1.17, 1.1, 3.2, 4.7], "optB88-vdW": [0.29, 1.12, 1.6, 3.6, 5.1], "RPBE": [0.28, 1.11, 1.8, 3.8, 5.2], "bonds_at_the_saddle": "C–C 1.97 Å", "log10_prefactor": 13.5}, {"step": "C2H4* → C2H4(g)", "values": "as above"}], "acac*": [{"step": "acac* → CH3C(O)CHC(CH2)O* + H*", "values": "as above"}], "CH3*": [{"step": "CH3* → CH2* + H*", "rev-vdW-DF2": [-0.07, 0.4, 9.6, 10.2, 10.6], "r²SCAN+rVV10": [-0.1, 0.41, 9.5, 10.1, 10.6], "optB88-vdW": [-0.07, 0.42, 9.4, 10.0, 10.5], "RPBE": [-0.03, 0.42, 9.4, 10.0, 10.5], "bonds_at_the_saddle": "C–H 1.68 Å", "log10_prefactor": 13.7}, {"step": "CH3* → CH3(g)", "rev-vdW-DF2": [2.43, 2.43, -8.8, -4.5, -1.4], "r²SCAN+rVV10": [2.4, 2.4, -8.5, -4.2, -1.2], "optB88-vdW": [2.35, 2.35, -7.9, -3.7, -0.8], "RPBE": [1.88, 1.88, -3.0, 0.3, 2.6], "log10_prefactor": 16.9}]}, "the_precursor_alone": {"about": "One dose and purge of the precursor on the clean face at 400 °C, in rev-vdW-DF2's simulation.", "gases_given_off_less_taken_up_per_nm2": {"H2(g)": 12, "CO(g)": 4.5, "C2H4(g)": 2.4, "Rh(C2H4)2(acac)(g)": -2.2}, "left_on_each_nm2": {"C*": 3.6, "C2*": 3.6}, "one_of_its_routes": "Rh(C2H4)2(acac)(g) → Rh(s) + 2 C2H4(g) + 2 CO(g) + 7/2 H2(g) + 3 C*", "steps": [{"step": "Rh(C2H4)2(acac)(g) → Rh(C2H4)2(acac)*", "values": "as above"}, {"step": "Rh(C2H4)2(acac)* → Rh(C2H4)(acac)* + C2H4*", "values": "as above"}, {"step": "Rh(C2H4)(acac)* → Rh(C2H4)* + acac*", "values": "as above"}, {"step": "acac* → CH3C(O)CHC(CH2)O* + H*", "values": "as above"}, {"step": "CH3C(O)CHC(CH2)O* → CH2C(O)CHC(CH2)O* + H*", "values": "as above"}, {"step": "CH2C(O)CHC(CH2)O* → CH2C(O)CHC(CH)O* + H*", "values": "as above"}, {"step": "CH2C(O)CHC(CH)O* → CH2C(O)CHC(C)O* + H*", "values": "as above"}, {"step": "CH2C(O)CHC(C)O* → CHC(O)CHC(C)O* + H*", "values": "as above"}, {"step": "CHC(O)CHC(C)O* → CC(O)CHC(C)O* + H*", "values": "as above"}, {"step": "CC(O)CHC(C)O* → CHC(C)O* + CCO*", "values": "as above"}, {"step": "CHC(C)O* → CCO* + CH*", "values": "as above"}, {"step": "Rh(C2H4)* → Rh* + C2H4*", "values": "as above"}, {"step": "C2H4* → C2H4(g)", "times": "2", "values": "as above"}, {"step": "CCO* → CO* + C*", "times": "2", "values": "as above"}, {"step": "CO* → CO(g)", "times": "2", "values": "as above"}, {"step": "CH* → C* + H*", "values": "as above"}, {"step": "2 H* → H2*, with no saddle by assumption", "times": "7/2", "values": "as above"}, {"step": "H2* → H2(g)", "times": "7/2", "values": "as above"}, {"step": "Rh* → Rh(s)", "values": "as above"}]}, "by_thermodynamics": {"about": "Each reactant's most favourable overall reaction by itself or with the film, whatever its rate, among the calculated solids and this network's gases, by rev-vdW-DF2's free energy at 300 °C.", "Rh(C2H4)2(acac)": {"reaction": "Rh(C2H4)2(acac)(g) → Rh(s) + 17/4 C(s) + CO2(g) + 15/4 CH4(g)", "electronic energy, and free energy at 200, 300 and 400 °C with each gas at 1 bar, in eV": {"rev-vdW-DF2": [-3.92, -6.36, -6.82, -7.26], "r²SCAN+rVV10": [-3.89, -6.33, -6.79, -7.23], "optB88-vdW": [-3.87, -6.32, -6.78, -7.22], "RPBE": [-3.81, -6.25, -6.71, -7.15]}, "agreement": "The functionals agree on the sign at 300 °C, where they differ by up to 0.11 eV, or 2% of its mean size."}, "Al(CH3)3": {"reaction": "Rh(s) + Al(CH3)3(g) → RhAl(s) + 3/4 C(s) + 9/4 CH4(g)", "electronic energy, and free energy at 200, 300 and 400 °C with each gas at 1 bar, in eV": {"rev-vdW-DF2": [-3.41, -3.72, -3.79, -3.85], "r²SCAN+rVV10": [-3.62, -3.93, -4.0, -4.06], "optB88-vdW": [-3.25, -3.56, -3.63, -3.69], "RPBE": [-3.27, -3.58, -3.65, -3.71]}, "agreement": "The functionals agree on the sign at 300 °C, where they differ by up to 0.37 eV, or 10% of its mean size."}}, "decomposition_in_the_gas": {"method": "Single points in Gaussian bases in our DFT code, on PBE0-D3(BJ) structures, for the single steps that a search with the learned potential OrbMol-v2 found likeliest. Saddles have transition-state theory's rates, and bonds that break without one a ceiling, from rejoining at every collision. The rates are for 10 Pa of the vapour in 100 Pa of N2, and are forward ones alone, so less is lost where the products rejoin. Surfaces, chains and routes of several steps aren't counted, and can be far faster. Against 5 measured rates of silanes' and aluminium alkyls' eliminations at high pressure, the rates were off by a mean factor of 18.1 in ωB97M-V, 19.8 in PBE0-D3(BJ) and 86.0 in r²SCAN-D4. As free-energy barriers, in ωB97M-V, 8 differences between them of over 0.2 eV (0.68 on average) were 29% off, and 100% had the right sign. So ωB97M-V missed our pass mark (tenfold, with differences under 50% off and 85% right in sign). No transition metal's rate was checked, nor the slowing at low pressure. These rates aren't in the simulation.", "Rh(C2H4)2(acac)": {"fastest_at_400_°C": "Rh(C2H4)2(acac) → Rh(C2H4)(acac) + C2H4", "log10 of a ceiling on the calculated channels' forward rate per second at 200, 300 and 400 °C": {"ωB97M-V": [1.4, 4.4, 6.1], "PBE0-D3(BJ)": [0.0, 3.3, 5.5], "r²SCAN-D4": [-1.6, 2.0, 4.5], "ωB97M(2)": [-1.4, 2.2, 4.6], "CCSD(T)": [-1.0, 2.5, 4.9]}}, "Al(CH3)3": {"fastest_at_400_°C": "Al(CH3)3 → Al(CH3)2 + CH3", "log10 of a ceiling on the calculated channels' forward rate per second at 200, 300 and 400 °C": {"ωB97M-V": [-21.6, -14.8, -9.9], "PBE0-D3(BJ)": [-18.9, -12.6, -8.1], "r²SCAN-D4": [-17.6, -11.4, -7.1], "ωB97M(2)": [-21.1, -14.3, -9.6], "CCSD(T)": [-20.3, -13.7, -9.0]}}}}, "simulated_growth": {"about": "Simulated every 25 °C. Growth is the metal's atoms a nm² in the last cycle, and counts from 0.15. It's unlimited, as in chemical vapour deposition, if it's over 30 or if a dose of the precursor by itself still deposits over a quarter as much after 200 to 1,900 s of it, on the shared steps, which lack any traps or routes that this cycle's add. That deposit may then still be changing, by tenfold or more. What one reactant deposits otherwise is named at about that share, and etching is a net loss of the metal. Such rates assume an endless supply of gas. Self-limited growth needn't be saturated, since the cycle may clear the residues that stop a reactant by itself. A window is where growth is self-limited, the metal's share of the deposit is within 9 at.% of the film's, the precursor doesn't go on depositing with its residues, and no foreign solid is named. One is named only if it's favoured at the end of every dose (in unlimited growth, of the precursor's), among the elements and the incomplete set of compounds, nearly all binary, that were calculated. The face also has to hold over one atom a nm² of each of its foreign elements, even if only in whole ligands, so a solid may be favoured within a window too. Of several, the one that gains most for each of its atoms is named, though another may be more stable. All four functionals put every checked deposition from a halide, a carbonyl or RuO4 too far uphill, by about half of its enthalpy's mean size, so a lack of growth, or etching, may be false even where they agree.", "doubt": "In the model all sites are alike, and each fragment and top has the best place that was found, so on this face every site can act as the step's edge, and the terraces have no paths of their own. The precursor's carbon has no sink in the model's main runs, so any that stays shuts the face, and limits the growth by assumption. A lack of deposition by the precursor alone, or a window's upper end, is therefore no sign that it's stable. In the other limit, if its carbon can also become graphite with no barrier, which may be too easy, the precursor alone first goes on depositing at 150 °C in rev-vdW-DF2. Only bare C atoms and chains become graphite, so any other fragments can jam the face, and delay that by over 100 K. Near or below the simulated amounts of C*, DFT's layers rebuild the face or react, so their saturation is unsure, and a real face may go on reacting.", "rev-vdW-DF2": {"outcomes": {"50 to 650 °C": "no growth of Rh, with solid C favoured"}, "°C": [100, 150, 200, 250, 300, 350, 400], "Rh in a cycle": [0, 0, 0, 0, 0, 0, 0], "Al in a cycle": [0, 0, 0, 0, 0, 0.0092, 0.014], "Rh from the precursor alone, with no sink for its carbon": [0, 0, 0, 0, 0, 0, 0], "Rh from the precursor alone, if its residues can form solids, and its carbon graphite, with no barrier": [0.02, 0.49, 5.5, 60, 500, 3200, 15000], "still_changing_in_the_last_cycle": "425 °C", "C left in broken ligands by its first dose": [13, 12, 10, 10, 10, 11, 11], "at_400_°C_where_the_cycles_give_no_growth": {"left_on_each_nm2": {"Al*": 14, "Al(CH3)*": 8.9, "C2*": 8.2, "C*": 1.1}}}, "r²SCAN+rVV10": {"outcomes": {"50 to 650 °C": "no growth of Rh, with solid C favoured"}, "°C": [100, 150, 200, 250, 300, 350, 400], "Rh in a cycle": [0, 0, 0, 0, 0, 0, 0], "Al in a cycle": [0, 0, 0, 0, 0, 0, 0.0065], "Rh from the precursor alone, with no sink for its carbon": [0, 0, 0, 0, 0, 0, 0], "Rh from the precursor alone, if its residues can form solids, and its carbon graphite, with no barrier": [0.0057, 0.1, 1.7, 19, 160, 1000, 5000], "still_changing_in_the_last_cycle": "375 and 500 to 525 °C", "C left in broken ligands by its first dose": [14, 14, 11, 10, 11, 11, 11], "at_400_°C_where_the_cycles_give_no_growth": {"left_on_each_nm2": {"Al*": 17, "Al(CH3)*": 9.4, "C2*": 7.8, "C*": 1.2}}}, "optB88-vdW": {"outcomes": {"50 to 650 °C": "no growth of Rh, with solid C favoured"}, "°C": [100, 150, 200, 250, 300, 350, 400], "Rh in a cycle": [0, 0, 0, 0, 0, 0, 0], "Al in a cycle": [0, 0, 0, 0, 0, 0.0059, 0.0068], "Rh from the precursor alone, with no sink for its carbon": [0, 0, 0, 0, 0, 0, 0], "Rh from the precursor alone, if its residues can form solids, and its carbon graphite, with no barrier": [0.019, 1.2, 11, 140, 1200, 7000, 31000], "still_changing_in_the_last_cycle": "500 °C", "C left in broken ligands by its first dose": [13, 13, 11, 11, 11, 11, 11], "at_400_°C_where_the_cycles_give_no_growth": {"left_on_each_nm2": {"Al*": 14, "Al(CH3)*": 8.9, "C2*": 8.0, "C*": 0.98}}}, "RPBE": {"outcomes": {"50 to 225 °C": "no growth of Rh, with solid C favoured", "250 to 450 °C": "no growth of Rh, with solid RhAl favoured", "475 to 650 °C": "no growth of Rh, with solid C favoured"}, "°C": [100, 150, 200, 250, 300, 350, 400], "Rh in a cycle": [0, 0, 0, 0, 0, 0, 0], "Al in a cycle": [0, 0, 0, 0, 0, 0, 0.0069], "Rh from the precursor alone, with no sink for its carbon": [0.0068, 0.0099, 0.013, 0.018, 0, 0, 0], "Rh from the precursor alone, if its residues can form solids, and its carbon graphite, with no barrier": [0.0068, 0.0099, 0.013, 0.018, 0.021, 0.025, 0.028], "still_changing_in_the_last_cycle": "525 to 650 °C", "C left in broken ligands by its first dose": [0.27, 0.32, 0.37, 0.35, 0.36, 0.35], "at_400_°C_where_the_cycles_give_no_growth": {"left_on_each_nm2": {"Al*": 13, "Al(CH3)*": 5.6, "C*": 5.3, "C2*": 2.7}}}, "rev-vdW-DF2, if every adsorbate crowds every other": {"50 to 225 °C": "no growth of Rh, with solid C favoured", "250 to 650 °C": "no growth of Rh, with solid RhAl favoured"}}, "one_simulated_cycle": {"about": "Cycle 100 of rev-vdW-DF2's simulation at 400 °C, on each nm². Only the largest amounts are given.", "doses": [{"dose": "Rh(C2H4)2(acac)", "gases_given_off_less_taken_up": {"CH4(g)": 0.0068}, "left_after_its_purge": {"Al*": 14, "Al(CH3)*": 8.9, "C2*": 8.2, "C*": 1.1}}, {"dose": "Al(CH3)3", "gases_given_off_less_taken_up": {"CH4(g)": 0.026, "Al(CH3)3(g)": -0.014}, "left_after_its_purge": {"Al*": 14, "Al(CH3)*": 8.9, "C2*": 8.2, "C*": 1.1}}], "atoms_still_piling_up_in_each_cycle": {"C": 0.011}}, "simulated_window_up_to_400_°C": {"rev-vdW-DF2": "none", "r²SCAN+rVV10": "none", "optB88-vdW": "none", "RPBE": "none", "agreement": "No functional has one.", "rev-vdW-DF2, if every adsorbate crowds every other": "none"}}